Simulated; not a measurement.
{"material": "amorphous Zn₆₆Al₃₄ oxide", "family": "amorphous oxide semiconductors", "design": {"base": "Zn", "second": "Al", "second_percent": 34, "third": null, "third_percent": 0, "fourth": null, "fourth_percent": 0}, "nominal_atomic_percent": {"Al": 15.67, "O": 53.92, "Zn": 30.41}, "method": "One cell of this glass, which learned potentials quenched from the melt and DFT then relaxed. One cell's values scatter about the glass's. Springs kept the hot anions from pairing. So fast a quench leaves more disorder than a real glass has, and the composition may really crystallise or unmix. VASP then calculated the cells in r²SCAN+rVV10 at one k-point, without spin. A learned potential proposes how the ions follow a strain or a field, and directions in which it slides are pinned. That can leave one cell's modulus a fifth too high. The moduli are Voigt's averages, an upper bound. Neighbours are counted within 1.32 times the cation's usual distance to its three nearest anions, and their means are over the cations. The mean bond length averages each kind of bond's median. The formation energy is from the elements' crystals and molecules, with no correction. The electrons' responses are plain r²SCAN's. The spectrum is of independent electrons on a finer mesh, with the empty bands raised by HSE06's shift. Tauc's line is fitted where α is 30,000 to 200,000 per cm, and no gap is given where it ends well below the cells' lowest transitions. The index is at 633 nm, from ε∞ in a finite field, with that spectrum's dispersion.", "check_against_measurements": {"summary": "Against measurements on dense films and bulk glasses of oxides and oxynitrides, this method's mean error, and its root-mean-square error in a change, were: density 1% low and 5% (45 cases); Young's modulus 18% low and 21% (29 cases); index 1% high and 3% (34 cases); dielectric constant κ 3% low and 37% (76 cases); Tauc gap 13% low and 23% (31 cases, and 1 with no value). Over amorphous materials of all sorts, they were 1% high and 2% for 50 bond lengths, and 1% high and 13% for 53 coordination numbers. No formation energy or thermal conductivity was compared.", "properties": {"density": {"bar": "met", "least_change_taken_as_resolved": "12%"}, "Young's modulus": {"bar": "missed, with an error in a change of 21% (23% among films), against a bar of 11% and 64% for predicting no change", "least_change_taken_as_resolved": "26%"}, "refractive index": {"bar": "missed, with an error in a change of 4.1% among films, against a bar of 3.5% and 19% for predicting no change", "least_change_taken_as_resolved": "7%"}, "dielectric constant κ": {"bar": "missed, with an error in a change of 37% (45% among films), against a bar of 15% and 90% for predicting no change", "least_change_taken_as_resolved": "57%"}, "mean bond length": {"bar": "missed, with an error in a change of 2.7% among films, against a bar of 2% and 22% for predicting no change", "least_change_taken_as_resolved": "4%"}, "mean coordination number": {"bar": "missed, with an error in a change of 13% (15% among films), against a bar of 10% and 69% for predicting no change", "least_change_taken_as_resolved": "17%"}}}, "atoms_in_the_cell": {"Al": 16, "O": 55, "Zn": 31}, "density_g_per_cm3": 4.434, "youngs_modulus_gpa": 107.168, "mean_coordination": 4.085, "mean_bond_length_angstrom": 1.897, "formation_energy_ev_per_atom": -2.207, "static_dielectric_constant": 9.845, "refractive_index": 1.826, "bulk_modulus_gpa": 97.847, "shear_modulus_gpa": 40.672, "electronic_dielectric_constant": 3.232, "hse06_gap_between_levels_at_gamma_ev": 3.312, "failures": [], "structure_from_the_learned_potential": {"cubic_cell_side_angstrom": 10.795, "positions_angstrom": {"Al": [[6.62, 0.635, 2.438], [2.127, 9.485, 9.945], [0.921, 1.22, 2.393], [4.791, 7.509, 1.902], [5.095, 8.373, 9.73], [1.828, 6.594, 0.58], [0.588, 4.167, 2.129], [8.196, 1.493, 6.41], [0.092, 1.739, 5.679], [8.762, 5.952, 7.732], [7.104, 5.395, 2.783], [7.024, 4.309, 5.782], [1.726, 1.956, 10.503], [7.518, 3.219, 0.506], [3.539, 5.161, 2.911], [4.779, 2.629, 9.357]], "O": [[5.917, 0.926, 4.017], [0.473, 5.766, 1.374], [2.35, 5.567, 7.067], [4.571, 7.065, 8.734], [5.871, 7.773, 0.474], [9.272, 7.64, 7.716], [10.493, 8.508, 2.812], [9.159, 1.374, 4.858], [2.048, 4.258, 3.083], [5.692, 6.423, 2.956], [4.418, 8.997, 2.717], [7.379, 5.699, 8.81], [1.047, 2.798, 9.123], [4.687, 3.859, 2.558], [0.959, 2.598, 1.233], [3.984, 2.794, 5.417], [10.092, 9.909, 8.342], [8.737, 7.681, 0.273], [5.318, 1.279, 8.43], [9.104, 9.168, 5.036], [1.394, 8.304, 0.285], [8.897, 2.661, 10.386], [2.065, 8.812, 8.33], [8.384, 6.568, 3.255], [9.664, 1.933, 7.294], [3.417, 2.352, 10.486], [2.145, 0.092, 1.872], [8.435, 5.256, 6.116], [5.341, 0.747, 1.28], [6.096, 8.443, 5.196], [7.093, 4.067, 3.997], [0.737, 3.367, 5.808], [7.658, 2.013, 1.905], [3.579, 5.933, 4.52], [3.322, 6.474, 1.654], [2.14, 5.842, 9.881], [9.923, 4.003, 3.071], [6.285, 9.135, 8.733], [8.037, 10.441, 10.436], [3.825, 9.399, 10.405], [1.106, 0.583, 6.571], [4.236, 3.974, 8.358], [6.886, 2.657, 6.318], [7.526, 4.868, 1.167], [7.507, 9.878, 2.647], [10.129, 5.032, 8.287], [5.661, 5.312, 6.252], [0.193, 6.274, 5.231], [1.49, 8.516, 5.777], [0.989, 1.523, 4.065], [1.365, 0.287, 10.016], [4.331, 10.425, 6.097], [7.443, 0.02, 6.997], [5.985, 3.117, 10.523], [10.187, 0.423, 2.004]], "Zn": [[3.907, 10.327, 1.359], [4.649, 2.569, 1.186], [2.706, 6.969, 8.413], [2.196, 2.997, 4.598], [7.673, 8.234, 4.068], [9.152, 8.834, 9.58], [9.57, 5.326, 4.445], [9.9, 3.234, 8.85], [9.338, 10.388, 3.53], [0.965, 9.402, 1.822], [4.976, 9.952, 4.291], [5.546, 5.5, 8.303], [10.72, 8.124, 4.671], [0.453, 4.934, 6.757], [0.352, 8.446, 7.467], [5.248, 6.768, 4.977], [2.275, 4.261, 8.864], [7.481, 6.268, 10.599], [9.789, 6.996, 1.809], [9.13, 0.978, 0.511], [5.858, 9.414, 6.904], [2.466, 10.085, 6.419], [3.831, 4.469, 6.379], [6.791, 0.214, 9.044], [8.759, 9.416, 6.912], [7.425, 9.051, 0.902], [2.094, 6.709, 5.377], [8.659, 2.659, 3.469], [5.019, 1.486, 6.531], [0.346, 0.751, 8.309], [5.356, 2.77, 4.003]]}}, "structure_relaxed_by_dft": {"cubic_cell_side_angstrom": 10.773, "positions_angstrom": {"Al": [[6.608, 0.632, 2.424], [2.129, 9.459, 9.909], [0.926, 1.225, 2.389], [4.784, 7.489, 1.899], [5.098, 8.342, 9.705], [1.826, 6.583, 0.582], [0.584, 4.159, 2.116], [8.161, 1.489, 6.393], [0.074, 1.735, 5.672], [8.748, 5.946, 7.734], [7.092, 5.383, 2.783], [7.013, 4.302, 5.779], [1.721, 1.945, 10.483], [7.512, 3.216, 0.501], [3.531, 5.15, 2.905], [4.768, 2.62, 9.339]], "O": [[5.912, 0.924, 4.001], [0.473, 5.76, 1.373], [2.338, 5.549, 7.058], [4.575, 7.043, 8.701], [5.867, 7.73, 0.468], [9.251, 7.631, 7.705], [10.454, 8.5, 2.8], [9.129, 1.37, 4.848], [2.044, 4.24, 3.068], [5.682, 6.408, 2.956], [4.426, 8.979, 2.707], [7.37, 5.662, 8.802], [1.038, 2.765, 9.089], [4.686, 3.859, 2.552], [0.951, 2.595, 1.222], [3.967, 2.778, 5.402], [10.077, 9.904, 8.329], [8.723, 7.663, 0.273], [5.29, 1.256, 8.426], [9.087, 9.163, 5.038], [1.39, 8.286, 0.271], [8.888, 2.656, 10.358], [2.069, 8.789, 8.294], [8.363, 6.556, 3.262], [9.628, 1.937, 7.274], [3.405, 2.369, 10.47], [2.153, 0.103, 1.884], [8.431, 5.235, 6.122], [5.339, 0.745, 1.256], [6.085, 8.426, 5.2], [7.087, 4.059, 3.997], [0.722, 3.364, 5.805], [7.646, 2.004, 1.892], [3.574, 5.901, 4.518], [3.31, 6.466, 1.657], [2.157, 5.813, 9.873], [9.898, 3.993, 3.054], [6.303, 9.098, 8.722], [8.03, 10.418, 10.413], [3.825, 9.363, 10.376], [1.081, 0.572, 6.556], [4.225, 3.948, 8.324], [6.854, 2.654, 6.316], [7.513, 4.857, 1.17], [7.49, 9.858, 2.641], [10.128, 5.05, 8.299], [5.65, 5.299, 6.237], [0.192, 6.266, 5.214], [1.494, 8.5, 5.745], [0.965, 1.528, 4.059], [1.37, 0.276, 10.008], [4.318, 10.403, 6.088], [7.405, 0.025, 6.983], [5.977, 3.119, 10.492], [10.187, 0.404, 1.982]], "Zn": [[3.896, 10.308, 1.353], [4.646, 2.567, 1.19], [2.703, 6.946, 8.394], [2.184, 2.994, 4.594], [7.66, 8.228, 4.072], [9.148, 8.804, 9.556], [9.552, 5.303, 4.441], [9.87, 3.242, 8.82], [9.32, 10.365, 3.517], [0.919, 9.414, 1.778], [4.96, 9.934, 4.286], [5.537, 5.466, 8.288], [10.693, 8.117, 4.653], [0.441, 4.94, 6.742], [0.348, 8.453, 7.43], [5.243, 6.752, 4.968], [2.268, 4.241, 8.838], [7.429, 6.27, 10.589], [9.761, 6.973, 1.813], [9.132, 0.97, 0.492], [5.832, 9.392, 6.904], [2.457, 10.072, 6.399], [3.818, 4.463, 6.352], [6.782, 0.214, 9.034], [8.729, 9.406, 6.914], [7.42, 9.032, 0.898], [2.092, 6.693, 5.356], [8.638, 2.651, 3.461], [5.003, 1.488, 6.527], [0.338, 0.778, 8.307], [5.344, 2.764, 4.0]]}}, "run_times": ["melt and quench on the learned potential PET-MAD-S 1.6 (with VASP's single points, to correct its pressure), 6 runs (102 atoms): 3,200 to 4,021 s each on 16 vCPUs (AMD EPYC).", "r²SCAN+rVV10 relaxation in VASP, 6 runs (102 atoms): 488 to 2,297 s each on 16 vCPUs (AMD EPYC, Intel Xeon).", "r²SCAN response to a field in VASP, 4 runs (102 atoms): 940 to 2,223 s each on 16 vCPUs (AMD EPYC, Intel Xeon).", "r²SCAN+rVV10 force constants in VASP, 4 runs (102 atoms): 1,220 to 1,595 s each on 16 vCPUs (AMD EPYC, Intel Xeon).", "r²SCAN+rVV10 elastic constants in VASP, 6 runs (102 atoms): 1,533 to 2,705 s each on 16 vCPUs (AMD EPYC).", "HSE06 levels in VASP, 4 runs (102 atoms): 172 to 358 s each on 16 vCPUs (AMD EPYC, Intel Xeon).", "r²SCAN optical spectrum in VASP, 4 runs (102 atoms): 875 to 1,266 s each on 16 vCPUs (AMD EPYC, Intel Xeon)."]}